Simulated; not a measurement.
{"formula": "Zr6FeAs2", "space_group": "P-62m", "property": "magnetic ground state among collinear orders", "method": {"name": "r²SCAN", "program": "dft", "known_error": "On metals of V to Ni other than oxides and halides in our tests, it told rightly whether a magnet has a net moment or is an antiferromagnet in 82 of 96, made strong magnets' net moments 14% too large on average, and gave moments to 13 of 22 that have no magnetic order. Its competing phases and elements may have used any of our builds. Put on one zero, their energies agreed within 0.13 meV per atom in nine of ten, but about one magnetic run in fifty ended in another state."}, "notes": ["The moments are spins alone, and a site's is that within a sphere whose radius is about 0.4 of its atom's shortest bond.", "A label such as Zr2 counts that element's sites, in the structure's order.", "r²SCAN puts the magnetic metals Cr, Fe and Co too low in energy beside many of their compounds, so one that has been made can seem unstable, most of all where that element is among its competing phases.", "Plain r²SCAN's moments in the antiferromagnetic metals that we tested were about right where the measured ones are large, but 1 to 2 μB too high where those are about 2 μB or less. Plain r²SCAN also gives moments, small or large, to many metals that have no magnetic order."], "caution": "Some of these results are doubtful; see the notes after them.", "structure": {"cell": {"a": 7.465, "c": 3.651}, "sites": [["Zr", "3f", 0.4153, 0, 0], ["Zr", "3g", 0.7538, 0, 0.5], ["Fe", "1a", 0, 0, 0], ["As", "2d", "1/3", "2/3", 0.5]], "relaxed_in": "r²SCAN", "starting_structure": "a calculated one from the Alexandria database"}, "values": {"magnetic_order": "antiferromagnetic", "kind_of_order_is_decided_in_this_method": true, "net_moment_μB_per_formula_unit": 0.0, "site_moments_μB": {"Zr2": [0.06, -0.06], "Fe": [1.88, -1.88]}, "list_of_orders": [{"order": "the ground state's order (spins opposed in none of the Fe–Fe pairs at 3.64 Å and 2/3 at 7.48 Å)", "energy_meV_per_magnetic_atom": -11.7}, {"order": "parallel spins", "energy_meV_per_magnetic_atom": 0}, {"order": "spins opposed in half of the Fe–Fe pairs at 3.64 Å and none at 7.48 Å", "energy_meV_per_magnetic_atom": 40}, {"order": "spins opposed in half of the Fe–Fe pairs at 3.64 Å and 2/3 at 7.48 Å", "energy_meV_per_magnetic_atom": 48}, {"order": "spins opposed in all of the Fe–Fe pairs at 3.64 Å and 2/3 at 7.48 Å", "energy_meV_per_magnetic_atom": 74}]}, "ground_state": {"method": "r²SCAN", "program": "dft", "energy_above_hull_meV_per_atom": 49}, "notes_on_the_results": {"notes": ["By their coarse meshes of k-points, the list's energies can be several meV off.", "Spins are parallel out to 7.30 Å, and opposed in 2/3 of the Fe–Fe pairs at 7.46 Å and in 2/3 at 8.31 Å. The spins form alternating (100) layers, 6.5 Å apart.", "This is the lowest state found from 11 collinear starts. The list's distances and energies, per Fe, are from rougher runs with fewer k-points, on the structure relaxed from parallel spins. With the two compared states relaxed and with the full k-points, this state lies 15.3 meV per Fe below parallel spins. The list leaves out further states, from +80 up."]}}